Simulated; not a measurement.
{"formula": "La2O2(SO4)", "space_group": "C2/c", "property": "vacancy", "of": {"defect": "O vacancy", "site": ["O", "8f", 0.0888, 0.3657, 0.7931], "charge": 0}, "method": {"name": "r²SCAN supercell, relaxed in a fixed cell", "program": "dft", "known_error": "In 25 pure metals the vacancy's energy was 0.3 eV from the measured one on average and up to 1.1 eV off, and O's in twelve oxides 0.8 eV and up to 1.9; no alloy or metallic compound was checked, and of magnetic compounds only two oxides, whose O vacancies were 0.3 and 0.9 eV too high."}, "notes": ["It is in a supercell of 108 atoms that repeats every 11.3 Å.", "In the compound the chemical potential of O is at most its element's, and wherever it is lower, the vacancy costs less by as much.", "Only the neutral defect was calculated, though in a crystal with a gap a charged one may cost less.", "An element's sites are numbered in the order in which the structure lists them.", "The remaining notes are on the crystal's structure and ground state.", "The gap in r²SCAN is typically 20 to 30% too narrow, by our tests."], "structure": {"cell": {"a": 14.409, "b": 4.288, "c": 8.389, "beta": 107.05}, "sites": [["La", "8f", 0.1673, 0.0057, 0.0836], ["S", "4e", 0, 0.442, 0.25], ["O", "8f", 0.001, 0.2387, 0.3941], ["O", "8f", 0.0888, 0.3657, 0.7931], ["O", "8f", 0.2473, 0.4869, 0.6236]], "relaxed_in": "r²SCAN", "starting_structure": "a calculated one from the Materials Project"}, "values": {"formation_energy_with_its_atom_put_in_its_element_eV": 3.02, "the_same_with_no_atom_moved_eV": 3.43, "element_as": "O₂ molecules", "change_of_net_moment_muB": 0.0}, "ground_state": {"method": "r²SCAN", "program": "dft", "energy_above_hull_meV_per_atom": 0, "magnetic_order": "none"}, "notes_on_the_results": {"notes": ["Of the sites that DFT relaxed, the cheapest is O2.", "Relaxing moves the nearest atom, S, by 0.14 Å inwards.", "The crystal's gap in r²SCAN is 5.29 eV, and the vacancy leaves 2.0 electrons in it, about 0.3 eV above the valence band.", "A learned potential (PET-OMat) gave DFT its first guesses, and found no other low minimum by pushing the atoms around this vacancy. Also relaxed: O1, 0.21 eV higher (its largest move is O's 0.80 Å, its shortest new contact is La–O at 2.89 Å and its highest filled level lies about 0.5 eV above the valence band). A further site was relaxed only with that potential, which puts O3 higher, though it can misrank them."]}, "run_times": {"this_property": ["The learned potential PET-OMat, relaxations of a supercell with a vacancy (107 atoms, 3 defect positions): 6.6 min on 16 vCPUs (AMD EPYC).", "r²SCAN relaxation in a fixed cell, 4 runs (4 k-points): from 32 s (108 atoms, 5 steps) to 46 s (107 atoms, 8 steps) on 16 vCPUs (AMD EPYC), summing to 2.5 min.", "r²SCAN single point, 10 runs: from 8 s (18 atoms, 96 k-points) to 89 s (107 atoms, 16 k-points) on 16 vCPUs (AMD EPYC), summing to 6.2 min.", "r²SCAN single point (18 atoms, 24 k-points): 8 s on 4 vCPUs (AMD EPYC).", "Together these used 4.1 vCPU-hours.", "Its runs, timed or not, include those on the perfect crystal, but not any shared ones behind its element's energy."]}}